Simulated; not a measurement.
{"formula": "Cs2ZnBiH", "space_group": "P2_1/m", "property": "electric field gradients and quadrupole couplings", "method": {"name": "r²SCAN+rVV10", "program": "dft", "known_error": "In our tests on 74 crystals, 83 quadrupole couplings of various elements lay typically 10% from the measured ones, and within 25% four times in five, though small ones can be far off."}, "notes": ["The gradients are for atoms at rest. Vzz is the tensor's principal value of largest size. A coupling is the size of eQVzz/h, for the isotope's tabulated quadrupole moment Q (Stone, IAEA, INDC(NDS)-0833, 2021, and for Bi arXiv:2503.19488). A site's number counts its element's sites in the structure's order. The gradients are calculated with harder PAW data than usual, which can change the gradients at elements other than Bi by about a tenth.", "Spin–orbit coupling is left out, which can move the gradients at and beside Bi. In our tests it moved some heavy elements' by next to nothing, and Bi's in Bi₂Se₃ by over half.", "Our tests had no ²H.", "The remaining notes are on the crystal's structure and ground state.", "With spin–orbit coupling a gap in r²SCAN+rVV10 is usually too narrow, so it needn't be nearer the real one than the gap without."], "caution": "Some of these results are doubtful; see the notes after them.", "values": {"sites": {"Cs1": {"Vzz_1e21_V_per_m2": 5.24, "asymmetry": 0.82, "isotope": "133Cs", "quadrupole_coupling_size_MHz": 0.435, "highest_NQR_line_MHz": 0.087}, "Cs2": {"Vzz_1e21_V_per_m2": -5.6, "asymmetry": 0.23, "isotope": "133Cs", "quadrupole_coupling_size_MHz": 0.465, "highest_NQR_line_MHz": 0.099}, "Zn": {"Vzz_1e21_V_per_m2": 14.7, "asymmetry": 0.17, "isotope": "67Zn", "quadrupole_coupling_size_MHz": 43.3, "highest_NQR_line_MHz": 12.9}, "Bi": {"Vzz_1e21_V_per_m2": 28.3, "asymmetry": 0.55, "Vzz_axis": "along b", "isotope": "209Bi", "quadrupole_coupling_size_MHz": 289, "highest_NQR_line_MHz": 46.9}, "H": {"Vzz_1e21_V_per_m2": 0.59, "asymmetry": 0.09, "isotope": "2H", "quadrupole_coupling_size_MHz": 0.041, "highest_NQR_line_MHz": 0.032}}}, "structure": {"cell": {"a": 7.758, "b": 4.596, "c": 10.718, "beta": 109.03}, "sites": [["Cs", "2e", 0.1978, 0.25, 0.3994], ["Cs", "2e", 0.208, 0.25, 0.9604], ["Zn", "2e", 0.5451, 0.25, 0.7629], ["Bi", "2e", 0.646, 0.25, 0.283], ["H", "2e", 0.7739, 0.25, 0.8207]], "relaxed_in": "r²SCAN+rVV10", "starting_structure": "a calculated one from the Alexandria database"}, "ground_state": {"method": "r²SCAN+rVV10", "program": "dft", "energy_above_hull_meV_per_atom": 29, "magnetic_order": "none"}, "notes_on_the_results": {"notes": ["By Löwdin's projections, Bi's p orbital along the axis of Vzz holds 1.31 electrons, and the two across it 1.40 each on average. These counts move charge from anions to cations, so they compare only between sites with like neighbours, and to about 0.03 electron. In our tests an imbalance of under 0.2 electron followed the gradient poorly.", "Where the asymmetry is near 1, Vzz's sign and axis say little.", "The remaining notes are on the crystal's structure and ground state.", "Spin–orbit coupling narrows the gap in r²SCAN+rVV10 little, if at all. In our tests on such compounds of Pb, Bi or Po, that gap was typically 20 to 30% narrower than HSE06's, which may itself be too wide."]}, "run_times": {"this_property": ["r²SCAN+rVV10 single point with electric field gradients (10 atoms, 96 k-points, 800 eV cutoff): 79 s on 4 vCPUs (Intel Xeon).", "r²SCAN+rVV10 single point (10 atoms, 96 k-points): 34 s on 4 vCPUs (Intel Xeon).", "Together these used 7.5 vCPU-minutes."]}}